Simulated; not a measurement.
{"formula": "RbGdZnTe3", "space_group": "Cmcm", "property": "band gap", "method": {"name": "HSE06, without phonons or spin–orbit coupling, but for the values that name the coupling", "program": "dft", "known_error": "In our tests on 150 semiconductors to which it gave 1 to 4 eV, HSE06 missed the measured gap by 0.3 eV on average, and was up to about 1 eV too narrow in ionic ones."}, "notes": ["Whether the gap is direct is judged in the zone of the magnetic cell, which is twice as large as the crystal's primitive cell and folds its bands.", "That is with the moments along c, and is only an estimate, since a magnet's band edges may be other states in the two methods.", "The remaining notes are on the crystal's structure and ground state.", "r²SCAN+rVV10 can choose the wrong magnetic order, or give one to a crystal that really has none."], "caution": "The crystal's structure or ground state is in some doubt; see the notes after the results.", "structure": {"cell": {"a": 4.402, "b": 15.936, "c": 11.69}, "sites": [["Rb", "4c", 0, 0.2531, 0.25], ["Gd", "4a", 0, 0, 0], ["Zn", "4c", 0, 0.539, 0.25], ["Te", "4c", 0, 0.9357, 0.25], ["Te", "8f", 0, 0.3705, 0.5614]], "relaxed_in": "r²SCAN+rVV10", "starting_structure": "a calculated one, made by putting other elements into a structure from the Materials Project or the Crystallography Open Database and relaxing it with the learned potential PET-OMat"}, "values": {"band_gap_eV": 2.1, "gap_type": "indirect", "least_direct_gap_eV": 2.14, "band_gap_with_spin_orbit_eV": 1.86}, "ground_state": {"method": "r²SCAN+rVV10", "program": "dft", "energy_above_hull_meV_per_atom": 0, "band_gap_eV": 1.77, "band_gap_with_spin_orbit_eV": 1.53, "magnetic_order": "antiferromagnetic"}, "notes_on_the_results": {"notes": ["The gap with spin–orbit coupling is HSE06's, less the 0.24 eV that the coupling takes from the gap in r²SCAN+rVV10 on this structure.", "The remaining notes are on the crystal's structure and ground state.", "The ground state's band edges weren't searched for again with spin–orbit coupling, so its gap with that may be too wide."]}, "run_times": {"this_property": ["HSE06 single point with band energies (24 atoms, 8 k-points, bands at 4 k-points, spin-polarised): 82 s on 32 vCPUs (AMD EPYC).", "PBEsol+U single point (24 atoms, 4 k-points, spin-polarised): 13 s on 4 vCPUs (Intel Xeon 6975P-C).", "HSE06 single point (24 atoms, 8 k-points, spin-polarised): 5.6 min on 32 vCPUs (AMD EPYC).", "Together these used 3.7 vCPU-hours."]}}